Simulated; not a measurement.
{"formula": "C13H12N2O", "space_group": "P-1", "property": "band gap under pressure", "method": {"name": "r²SCAN+rVV10, from cells of slightly less and more volume with the shape and atoms relaxed, at 0 K", "program": "dft", "known_error": "In our tests of r²SCAN on nine mostly stiff crystals without moments, the gap's dE/d ln V was on average 1.0 eV from the measured one and its dE/dP 7 meV per GPa, though a soft crystal's error per GPa can be many times that."}, "notes": ["Its molecules, chains or layers are only weakly bound to one another, so the modulus, and any slope per GPa, is rough.", "The remaining notes are on the crystal's structure and ground state.", "In a crystal of molecules, the gap in r²SCAN+rVV10 was typically 35 to 45% narrower than by G₀W₀ in our tests."], "structure": {"cell": {"a": 5.826, "b": 7.543, "c": 12.076, "alpha": 97.41, "beta": 93.25, "gamma": 109.04}, "sites": [["C", "2i", 0.0443, 0.0153, 0.2054], ["C", "2i", 0.1399, 0.8734, 0.1721], ["C", "2i", 0.1673, 0.2692, 0.9708], ["C", "2i", 0.1736, 0.9925, 0.852], ["C", "2i", 0.1754, 0.6136, 0.4053], ["C", "2i", 0.1811, 0.5255, 0.2977], ["C", "2i", 0.2841, 0.1371, 0.9408], ["C", "2i", 0.3792, 0.8072, 0.5917], ["C", "2i", 0.3796, 0.353, 0.6747], ["C", "2i", 0.3892, 0.7182, 0.4747], ["C", "2i", 0.3876, 0.2644, 0.568], ["C", "2i", 0.4052, 0.5402, 0.2573], ["C", "2i", 0.4227, 0.4284, 0.1493], ["H", "2i", 0.001, 0.5998, 0.4368], ["H", "2i", 0.0112, 0.4449, 0.2459], ["H", "2i", 0.1382, 0.1282, 0.2741], ["H", "2i", 0.1481, 0.5009, 0.074], ["H", "2i", 0.2079, 0.8348, 0.6003], ["H", "2i", 0.2071, 0.3401, 0.7078], ["H", "2i", 0.2187, 0.1794, 0.5165], ["H", "2i", 0.2573, 0.8856, 0.8293], ["H", "2i", 0.3074, 0.8711, 0.2152], ["H", "2i", 0.3933, 0.7142, 0.6525], ["H", "2i", 0.4538, 0.1493, 0.9873], ["H", "2i", 0.4712, 0.0585, 0.3843], ["O", "2i", 0.4172, 0.6444, 0.8588], ["N", "2i", 0.0371, 0.7325, 0.0868], ["N", "2i", 0.2444, 0.4083, 0.0653]], "relaxed_in": "r²SCAN+rVV10", "starting_structure": "a measured one from the Crystallography Open Database"}, "values": {"gap_slope_with_pressure_meV_per_GPa": -79.2, "gap_slope_with_log_volume_eV": 1.04, "least_direct_gap_slope_with_log_volume_eV": 1.53, "hydrostatic_bulk_modulus_GPa": 13.2}, "ground_state": {"method": "r²SCAN+rVV10", "program": "dft", "energy_above_hull_meV_per_atom": 161, "band_gap_eV": 3.43, "magnetic_order": "none"}, "notes_on_the_results": {"notes": ["With 2% less and more volume (steps of 0.02 in ln V), and the shape and atoms relaxed, the pressure changes by +0.29 and −0.24 GPa, which is a bulk modulus of 13.2 GPa. Each 1% of volume changes a by 0.29%, b by 0.40% and c by 0.20%, and the angles too.", "The r²SCAN+rVV10 gap changes by −21 meV when squeezed and by +20 meV when stretched, so dE/d ln V is 1.04 eV and dE/dP is −79.2 meV per GPa.", "The least direct gap changes by −32 meV when squeezed and by +29 meV when stretched, so its dE/d ln V is 1.53 eV and its dE/dP is −116.1 meV per GPa.", "The remaining notes are on the crystal's structure and ground state.", "Its volume ends 6% smaller than in the measured structure from which it began. The calculation leaves out thermal and zero-point expansion."]}, "run_times": {"this_property": ["r²SCAN+rVV10 relaxation in a fixed cell, 11 runs (56 atoms, 100 k-points): from 26 s (1 step) to 1.8 min (9 steps) on 16 vCPUs, summing to 13 min.", "r²SCAN+rVV10 single point with band energies, 3 runs (56 atoms, 24 k-points, bands at 40 k-points): 10 to 15 s each on 16 vCPUs, summing to 38 s.", "Together these used 3.5 vCPU-hours."]}}